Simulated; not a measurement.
{"formula": "TlAc2PaS6", "space_group": "R3", "property": "refractive index and optical absorption", "method": {"name": "r²SCAN+rVV10 by independent particles, moved to HSE06's gap, without excitons, local fields, phonons or spin–orbit coupling", "program": "dft", "known_error": "In our tests on 54 crystals with direct gaps over 1.2 eV, it missed the refractive index measured below the gap by 3% on average, while Abbe numbers were about a quarter too high, and absorption near the edge was often only half the measured."}, "notes": ["If p, d or f levels of Tl and Pa form a band edge, spin–orbit coupling mixes them, which can brighten a weak or forbidden transition, though not one that parity forbids. r²SCAN+rVV10 misplaces the f levels of Pa, so the transitions from or to them are unreliable.", "The onsets share the error of HSE06's gap. In our three tests on gaps that end in an empty f level, HSE06 without spin–orbit coupling lay 0 to 1.1 eV above the measured optical gap.", "Coordinates of k are in the reciprocal axes of the conventional cell.", "The remaining notes are on the crystal's structure and ground state.", "Few compounds of Pa have been made, so a missing competing phase is likelier than usual.", "The gap in r²SCAN+rVV10 is typically 20 to 30% too narrow, by our tests.", "With spin–orbit coupling a gap in r²SCAN+rVV10 is usually too narrow, so it needn't be nearer the real one than the gap without."], "caution": "Some of these results are doubtful; see the notes after them.", "structure": {"cell": {"a": 7.461, "c": 18.967}, "sites": [["Tl", "3a", 0, 0, 0], ["Ac", "3a", 0, 0, 0.2134], ["Ac", "3a", 0, 0, 0.7302], ["Pa", "3a", 0, 0, 0.5214], ["S", "9b", 0.0459, 0.3436, 0.1172], ["S", "9b", 0.0712, 0.6846, 0.2781]], "relaxed_in": "r²SCAN+rVV10", "starting_structure": "a calculated one from the Alexandria database"}, "values": {"refractive_index_at_long_wavelengths": 2.38, "electronic_permittivity": 5.67, "refractive_index_at_589_nm": 2.55, "refractive_index_at_589_nm_by_polarisation": {"across c": 2.56, "along c": 2.52}, "birefringence_at_long_wavelengths": 0.042, "birefringence_at_589_nm": 0.04, "abbe_number": null, "onset_of_direct_absorption_at_1_per_μm_eV": 2.74, "onset_above_band_gap_eV": 0.3, "onset_of_direct_absorption_at_10_per_μm_eV": 3.08, "direct_absorption_at_589_nm_per_μm": 0, "efficiency_of_an_ideal_solar_cell_0.5_μm_thick_by_direct_absorption_percent": 7.8}, "ground_state": {"method": "r²SCAN+rVV10", "program": "dft", "energy_above_hull_meV_per_atom": 79, "magnetic_order": "none"}, "notes_on_the_results": {"notes": ["Every transition is moved up by 0.96 eV, which makes the least direct gap 2.55 eV, as in HSE06. The band gap in HSE06 is 2.43 eV, and without phonons nothing is absorbed between the two.", "The transition across r²SCAN+rVV10's least direct gap, at a point near k = (0, 0, 0.33), is forbidden or nearly so: its Kane energy 2|p|²/m is under 0.01 eV. The first transition at that point whose mean Kane energy is 1 eV or more lies 2.62 eV higher.", "The polarisations' onsets lie close together: their spread, from where one reaches 1 per μm to where all do, is 0.02 eV.", "Up to 10 eV, the mean ε₂, smoothed by 0.1 eV, has peaks of 2.8 at 3.2 eV, 5.5 at 4.4 eV and 8.7 at 5.9 eV.", "The mean index rises by 0.1894 from 656 to 486 nm, for an Abbe number of 8.2, which doesn't count, since the crystal absorbs at or near those wavelengths.", "Sunlight (AM1.5G) offers 7.1 mA/cm² above the band gap of 2.43 eV, of which a film 500 nm thick on a mirror, with no reflection at its front, absorbs 4.0 by direct transitions. With only the radiative loss of a perfect absorber with that gap, a film's efficiency would be 7.8%.", "Spin–orbit coupling, which is left out, narrows the least direct gap by 0.25 eV, and may move the onsets by as much."]}, "run_times": {"this_property": ["HSE06 single point with band energies (10 atoms, 3×3×3 k-mesh, bands at 4 k-points): 2.2 min on 16 vCPUs (Intel Xeon).", "r²SCAN+rVV10 single point with independent-particle optics, 2 runs (10 atoms, 4×4×4 k-mesh): 56 s (1 k-point for the optics, 56 empty bands) and 40 min (90 empty bands, k·p interpolation between the k-points) on 4 vCPUs (Intel Xeon).", "Together these used 3.3 vCPU-hours."]}}